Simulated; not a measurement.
{"material": "amorphous Sc₀.₆Zr₀.₄O₁.₇ on SiGe", "family": "amorphous insulators on silicon, germanium and other cubic channels", "design": {"channel": "SiGe", "host": "Sc", "guest": "Zr", "share": 0.4, "nitrogen": 0}, "what": "one periodic stack of amorphous Sc₀.₆Zr₀.₄O₁.₇ and SiGe(001), with two interfaces", "formula": "Sc26Zr17Ge44O89Si44", "method": "A stack is periodic, with two abrupt interfaces on SiGe(001), and has no native oxide, interlayer, hydrogen or fixed charge. The insulator has just enough extra anions to take the electrons of the faces' cut bonds. The channel is an unstrained, ordered cell of eight atoms, and not a random alloy. The insulator was melted and quenched between the faces by the learned potential PET-MAD, with every mass set to 25 u, under restraints that keep the channel whole, its back bonds free of anions, the anions apart and the film unpolarised. Then r²SCAN relaxed it for up to about eight steps at one k-point, with the channel's inner planes held, and lined up the two sides by the potentials at their atoms. The insulator's edges are medians over 6 cells of the glass alone, which PET-MAD quenched and r²SCAN relaxed. They are from PBE0 with 1/ε∞ of exact exchange, in one snapshot of PET-MAD's zero-point and 300 K vibrations. The channel's edges are HSE06's at r²SCAN's lattice, with the valence edge raised as spin–orbit coupling raises r²SCAN's. The code is our DFT code, but for the channel's lattice and spin–orbit shift and the glass's ε∞, which are VASP's.", "check_against_measurements": {"summary": "This method failed its check, against internal photoemission from one group on 12 channels and photoemission from seven groups on silicon. Between channels, a change in the insulator's conduction edge over the channel's valence edge was 0.68 eV off (root mean square), where 0.5 was allowed and predicting no change gives 0.70. A change of insulator was 0.69 eV off for electrons, against 0.64, and 0.87 for holes, against 0.92. Without silica, both were about twice as far off as predicting no change. Against internal photoemission, the conduction edges of insulators other than silica lay 0.5 eV too low on silicon, on average, and 0.5 eV too high on germanium. Barriers for holes were 0.7 eV too high on average, and Al₂O₃'s and HfO₂'s on silicon 0.9 to 2.3 eV too high. Nine of the alloy channels weren't compared, SiGe among them. The channel's gap, which the barrier for electrons subtracts, is unchecked, as are the density, the permittivity and the bonds.", "properties": {}}, "caveats": ["The potential feels no long-range field, and it sets where the ions near the interface end up, and so the interface's dipole. Melting eight pairs again in r²SCAN moved their mean barriers by up to 0.7 eV, and the standard errors leave that out.", "A stack has a gap if r²SCAN gives it over 0.3 eV at its one k-point. The others are averaged in, and the mean is unsound if they are the majority.", "By our own rule, a cell is partly crystallised if its cations' strongest Bragg peak is over half a perfect crystal's. Glassy ones have 0.15 to 0.4 of it, and some lie between.", "The hybrid's gaps of these glasses can miss those of real films by about 2 eV either way. Silica's is 9.9 eV against a measured 8.9 (Afanas'ev and Stesmans, 2000)."], "this_stack": {"electron_barrier_ev": 2.504, "hole_barrier_ev": 2.251, "r2scan_gap_at_one_k_point_ev": 0.516}, "mean_of_all_stacks": {"electron_barrier_ev": 1.908, "hole_barrier_ev": 2.847, "percent_with_a_gap": 100.0}, "partly_crystallised": false, "strongest_bragg_peak_of_the_cations": 0.236, "mean_atom_of_the_channel_faces": {"bonds_to_insulator_anions": 1.875, "bonds_to_insulator_cations": 0.0, "bonds_along_the_face": 0.0, "share_with_under_four_bonds": 0.125}, "largest_force_left_ev_angstrom": 0.113, "quench_ps": 13.8, "structure_from_learned_potential": {"lattice_angstrom": [[11.106, 0.0, 0.0], [0.0, 11.106, 0.0], [0.0, 0.0, 30.4]], "sites_fractional": [["Si", 0.0079, 0.026, 0.4567], ["Ge", 0.2318, 0.2253, 0.4588], ["Si", 0.9833, 0.4385, 0.4665], ["Ge", 0.262, 0.7762, 0.4588], ["Si", 0.4914, 0.9672, 0.4643], ["Ge", 0.7447, 0.2498, 0.4611], ["Si", 0.5263, 0.5078, 0.4585], ["Ge", 0.7352, 0.7212, 0.4535], ["Si", 0.1181, 0.3638, 0.4115], ["Ge", 0.3881, 0.1164, 0.4165], ["Si", 0.1172, 0.882, 0.4122], ["Ge", 0.377, 0.6207, 0.4161], ["Si", 0.6228, 0.3702, 0.4101], ["Ge", 0.8719, 0.1302, 0.4097], ["Si", 0.618, 0.8677, 0.4111], ["Ge", 0.8982, 0.6092, 0.4172], ["Si", 0.0005, 0.2471, 0.3638], ["Ge", 0.2495, 0.0031, 0.3673], ["Si", 0.0037, 0.7475, 0.3677], ["Ge", 0.2446, 0.4994, 0.3686], ["Si", 0.5001, 0.246, 0.3668], ["Ge", 0.7445, 0.9978, 0.3666], ["Si", 0.4971, 0.744, 0.3661], ["Ge", 0.7526, 0.5017, 0.3675], ["Si", 0.1223, 0.125, 0.3197], ["Ge", 0.3778, 0.375, 0.3197], ["Si", 0.1223, 0.625, 0.3197], ["Ge", 0.3778, 0.875, 0.3197], ["Si", 0.6223, 0.125, 0.3197], ["Ge", 0.8778, 0.375, 0.3197], ["Si", 0.6223, 0.625, 0.3197], ["Ge", 0.8778, 0.875, 0.3197], ["Si", 0.0027, 0.0, 0.274], ["Ge", 0.2472, 0.25, 0.274], ["Si", 0.0027, 0.5, 0.274], ["Ge", 0.2472, 0.75, 0.274], ["Si", 0.5027, 0.0, 0.274], ["Ge", 0.7472, 0.25, 0.274], ["Si", 0.5027, 0.5, 0.274], ["Ge", 0.7472, 0.75, 0.274], ["Si", 0.1223, 0.375, 0.2283], ["Ge", 0.3778, 0.125, 0.2283], ["Si", 0.1223, 0.875, 0.2283], ["Ge", 0.3778, 0.625, 0.2283], ["Si", 0.6223, 0.375, 0.2283], ["Ge", 0.8778, 0.125, 0.2283], ["Si", 0.6223, 0.875, 0.2283], ["Ge", 0.8778, 0.625, 0.2283], ["Si", 0.0027, 0.25, 0.1827], ["Ge", 0.2472, 0.0, 0.1827], ["Si", 0.0027, 0.75, 0.1827], ["Ge", 0.2472, 0.5, 0.1827], ["Si", 0.5027, 0.25, 0.1827], ["Ge", 0.7472, 0.0, 0.1827], ["Si", 0.5027, 0.75, 0.1827], ["Ge", 0.7472, 0.5, 0.1827], ["Si", 0.1223, 0.125, 0.137], ["Ge", 0.3778, 0.375, 0.137], ["Si", 0.1223, 0.625, 0.137], ["Ge", 0.3778, 0.875, 0.137], ["Si", 0.6223, 0.125, 0.137], ["Ge", 0.8778, 0.375, 0.137], ["Si", 0.6223, 0.625, 0.137], ["Ge", 0.8778, 0.875, 0.137], ["Si", 0.0053, 0.0012, 0.0901], ["Ge", 0.249, 0.2505, 0.0887], ["Si", 0.9959, 0.5073, 0.0914], ["Ge", 0.2556, 0.745, 0.0919], ["Si", 0.5002, 0.0037, 0.0905], ["Ge", 0.7526, 0.2439, 0.0898], ["Si", 0.5038, 0.4997, 0.0895], ["Ge", 0.7451, 0.7509, 0.0889], ["Si", 0.1174, 0.3847, 0.0475], ["Ge", 0.3749, 0.1204, 0.0413], ["Si", 0.141, 0.8821, 0.0497], ["Ge", 0.387, 0.6301, 0.0419], ["Si", 0.6246, 0.3702, 0.0458], ["Ge", 0.8874, 0.125, 0.0404], ["Si", 0.6174, 0.8781, 0.0444], ["Ge", 0.8782, 0.6334, 0.0415], ["Si", 0.9924, 0.2794, 0.9981], ["Ge", 0.2613, 0.9814, 0.9889], ["Si", 0.0244, 0.7617, 0.0046], ["Ge", 0.2162, 0.5383, 0.0007], ["Si", 0.5212, 0.2308, 0.9988], ["Ge", 0.7317, 0.0137, 0.9963], ["Si", 0.4901, 0.7736, 0.9935], ["Ge", 0.7636, 0.4781, 0.9961], ["O", 0.053, 0.4366, 0.5117], ["O", 0.2817, 0.8823, 0.6736], ["Zr", 0.0018, 0.5319, 0.6177], ["Sc", 0.4333, 0.8481, 0.8217], ["O", 0.9676, 0.7356, 0.9063], ["O", 0.9874, 0.2034, 0.5604], ["O", 0.7956, 0.3407, 0.75], ["O", 0.7785, 0.0137, 0.6986], ["Zr", 0.6328, 0.9389, 0.8823], ["O", 0.7933, 0.0632, 0.7918], ["O", 0.7935, 0.8335, 0.7646], ["O", 0.1268, 0.6749, 0.63], ["Sc", 0.9105, 0.2048, 0.7746], ["O", 0.631, 0.3628, 0.8528], ["Zr", 0.4165, 0.1304, 0.7568], ["O", 0.1208, 0.1087, 0.4724], ["O", 0.947, 0.4694, 0.8191], ["O", 0.527, 0.7666, 0.6626], ["O", 0.6446, 0.8778, 0.578], ["O", 0.7601, 0.5969, 0.8534], ["O", 0.4524, 0.9434, 0.8853], ["O", 0.4894, 0.2902, 0.9513], ["O", 0.1867, 0.7379, 0.5071], ["O", 0.7414, 0.9545, 0.9411], ["O", 0.3138, 0.6419, 0.6895], ["Zr", 0.7651, 0.4464, 0.8022], ["O", 0.3808, 0.8638, 0.983], ["Sc", 0.3699, 0.2944, 0.636], ["O", 0.63, 0.1382, 0.984], ["O", 0.7912, 0.7687, 0.649], ["O", 0.253, 0.1898, 0.6053], ["Sc", 0.8639, 0.7055, 0.7097], ["O", 0.5899, 0.5248, 0.7939], ["O", 0.347, 0.0216, 0.8093], ["O", 0.7603, 0.7798, 0.5067], ["O", 0.6123, 0.1592, 0.7471], ["O", 0.5555, 0.7975, 0.7649], ["O", 0.8, 0.879, 0.8602], ["Sc", 0.5543, 0.0656, 0.5793], ["Sc", 0.6157, 0.6209, 0.8986], ["O", 0.4669, 0.2356, 0.8111], ["Sc", 0.1327, 0.315, 0.5548], ["O", 0.3825, 0.8768, 0.479], ["O", 0.8705, 0.8852, 0.5737], ["Sc", 0.6763, 0.6956, 0.7956], ["O", 0.0623, 0.3565, 0.8856], ["O", 0.488, 0.4533, 0.5056], ["O", 0.5862, 0.9948, 0.8156], ["Zr", 0.5637, 0.4669, 0.5657], ["O", 0.0539, 0.231, 0.8161], ["Sc", 0.2903, 0.5562, 0.6306], ["O", 0.9741, 0.7421, 0.8099], ["O", 0.1643, 0.4605, 0.5948], ["Sc", 0.944, 0.2185, 0.8775], ["O", 0.9718, 0.0356, 0.8697], ["Sc", 0.99, 0.0267, 0.5683], ["O", 0.942, 0.3634, 0.6263], ["O", 0.0791, 0.2293, 0.9603], ["Zr", 0.6052, 0.1685, 0.6769], ["Sc", 0.1595, 0.7568, 0.6895], ["O", 0.2602, 0.2753, 0.5116], ["O", 0.3096, 0.4917, 0.7908], ["Zr", 0.772, 0.942, 0.6319], ["O", 0.31, 0.7341, 0.854], ["Sc", 0.869, 0.3689, 0.6894], ["Zr", 0.9236, 0.9247, 0.811], ["Sc", 0.4222, 0.8094, 0.7137], ["O", 0.1502, 0.0864, 0.6784], ["Sc", 0.7783, 0.7208, 0.5737], ["O", 0.9987, 0.8443, 0.6994], ["O", 0.9282, 0.0463, 0.632], ["Zr", 0.9855, 0.0287, 0.6965], ["Sc", 0.1812, 0.7569, 0.5698], ["O", 0.5215, 0.2169, 0.6126], ["Sc", 0.4622, 0.4278, 0.8233], ["O", 0.112, 0.3959, 0.7517], ["O", 0.1179, 0.661, 0.9836], ["O", 0.9584, 0.8678, 0.9784], ["O", 0.6084, 0.6375, 0.5775], ["O", 0.4332, 0.4529, 0.6117], ["Sc", 0.9142, 0.9031, 0.915], ["O", 0.1319, 0.5865, 0.8487], ["O", 0.4273, 0.217, 0.6936], ["Zr", 0.1743, 0.7417, 0.8045], ["O", 0.6965, 0.479, 0.9418], ["O", 0.5706, 0.0136, 0.506], ["Sc", 0.7546, 0.9573, 0.5246], ["O", 0.2849, 0.4, 0.8643], ["O", 0.8193, 0.265, 0.8302], ["O", 0.6272, 0.6094, 0.4693], ["O", 0.2505, 0.4868, 0.9463], ["O", 0.5858, 0.7658, 0.8556], ["O", 0.7391, 0.2738, 0.6573], ["Zr", 0.2568, 0.0152, 0.6269], ["Sc", 0.242, 0.5175, 0.7324], ["Zr", 0.2905, 0.5728, 0.8866], ["O", 0.7906, 0.5961, 0.758], ["O", 0.1184, 0.9085, 0.8192], ["O", 0.0074, 0.0418, 0.7646], ["O", 0.8929, 0.3824, 0.9873], ["Sc", 0.8242, 0.2582, 0.5918], ["O", 0.9267, 0.5516, 0.6796], ["Sc", 0.4128, 0.1064, 0.8632], ["O", 0.7105, 0.3765, 0.5666], ["Zr", 0.1256, 0.4055, 0.8191], ["O", 0.341, 0.6946, 0.5877], ["O", 0.6041, 0.1334, 0.8819], ["Zr", 0.6559, 0.2954, 0.9136], ["Zr", 0.4971, 0.7852, 0.6025], ["O", 0.8135, 0.2327, 0.9221], ["O", 0.7439, 0.0932, 0.5715], ["O", 0.9726, 0.2249, 0.709], ["O", 0.4088, 0.9556, 0.5941], ["Sc", 0.6554, 0.1794, 0.8168], ["O", 0.129, 0.6582, 0.7456], ["O", 0.2452, 0.1555, 0.8763], ["Zr", 0.9413, 0.6291, 0.857], ["O", 0.5609, 0.7172, 0.9522], ["O", 0.8556, 0.3718, 0.4673], ["O", 0.9313, 0.9905, 0.5004], ["Sc", 0.2033, 0.2984, 0.9153], ["O", 0.4855, 0.9839, 0.7242], ["Zr", 0.6643, 0.9614, 0.7528], ["Sc", 0.1572, 0.2599, 0.7096], ["O", 0.9127, 0.6124, 0.5724], ["O", 0.2418, 0.1797, 0.7595], ["O", 0.253, 0.3977, 0.6779], ["O", 0.3161, 0.8005, 0.7696], ["O", 0.1441, 0.9331, 0.5851], ["O", 0.6065, 0.0192, 0.6421], ["Sc", 0.1673, 0.0829, 0.8146], ["O", 0.4666, 0.541, 0.88]]}, "structure_after_r2scan": {"lattice_angstrom": [[11.106, 0.0, 0.0], [0.0, 11.106, 0.0], [0.0, 0.0, 30.4]], "sites_fractional": [["Si", 0.003, 0.0299, 0.457], ["Ge", 0.2273, 0.2322, 0.4593], ["Si", 0.9819, 0.4512, 0.4627], ["Ge", 0.2582, 0.7791, 0.4605], ["Si", 0.4889, 0.9698, 0.4628], ["Ge", 0.7458, 0.2583, 0.4688], ["Si", 0.5312, 0.5057, 0.459], ["Ge", 0.7337, 0.7275, 0.4532], ["Si", 0.1183, 0.3683, 0.4103], ["Ge", 0.3846, 0.1212, 0.4169], ["Si", 0.1147, 0.883, 0.4121], ["Ge", 0.3748, 0.6197, 0.4171], ["Si", 0.6267, 0.3661, 0.4093], ["Ge", 0.862, 0.1358, 0.4096], ["Si", 0.6169, 0.8708, 0.4103], ["Ge", 0.8926, 0.6161, 0.4157], ["Si", 0.9993, 0.2463, 0.3649], ["Ge", 0.2488, 0.0033, 0.3679], ["Si", 0.0036, 0.7487, 0.3671], ["Ge", 0.2457, 0.4997, 0.3677], ["Si", 0.4999, 0.2472, 0.3665], ["Ge", 0.7443, 0.9978, 0.3658], ["Si", 0.4964, 0.7432, 0.3669], ["Ge", 0.7506, 0.501, 0.3675], ["Si", 0.1223, 0.125, 0.3197], ["Ge", 0.3778, 0.375, 0.3197], ["Si", 0.1223, 0.625, 0.3197], ["Ge", 0.3778, 0.875, 0.3197], ["Si", 0.6223, 0.125, 0.3197], ["Ge", 0.8778, 0.375, 0.3197], ["Si", 0.6223, 0.625, 0.3197], ["Ge", 0.8778, 0.875, 0.3197], ["Si", 0.0027, 0.0, 0.274], ["Ge", 0.2472, 0.25, 0.274], ["Si", 0.0027, 0.5, 0.274], ["Ge", 0.2472, 0.75, 0.274], ["Si", 0.5027, 0.0, 0.274], ["Ge", 0.7472, 0.25, 0.274], ["Si", 0.5027, 0.5, 0.274], ["Ge", 0.7472, 0.75, 0.274], ["Si", 0.1223, 0.375, 0.2283], ["Ge", 0.3778, 0.125, 0.2283], ["Si", 0.1223, 0.875, 0.2283], ["Ge", 0.3778, 0.625, 0.2283], ["Si", 0.6223, 0.375, 0.2283], ["Ge", 0.8778, 0.125, 0.2283], ["Si", 0.6223, 0.875, 0.2283], ["Ge", 0.8778, 0.625, 0.2283], ["Si", 0.0027, 0.25, 0.1827], ["Ge", 0.2472, 0.0, 0.1827], ["Si", 0.0027, 0.75, 0.1827], ["Ge", 0.2472, 0.5, 0.1827], ["Si", 0.5027, 0.25, 0.1827], ["Ge", 0.7472, 0.0, 0.1827], ["Si", 0.5027, 0.75, 0.1827], ["Ge", 0.7472, 0.5, 0.1827], ["Si", 0.1223, 0.125, 0.137], ["Ge", 0.3778, 0.375, 0.137], ["Si", 0.1223, 0.625, 0.137], ["Ge", 0.3778, 0.875, 0.137], ["Si", 0.6223, 0.125, 0.137], ["Ge", 0.8778, 0.375, 0.137], ["Si", 0.6223, 0.625, 0.137], ["Ge", 0.8778, 0.875, 0.137], ["Si", 0.0012, 0.004, 0.0909], ["Ge", 0.2437, 0.2552, 0.0904], ["Si", 0.9942, 0.5087, 0.0903], ["Ge", 0.2613, 0.7393, 0.0926], ["Si", 0.5014, 0.0006, 0.0914], ["Ge", 0.7534, 0.2426, 0.09], ["Si", 0.5042, 0.4991, 0.0896], ["Ge", 0.7465, 0.7497, 0.0889], ["Si", 0.115, 0.3839, 0.0467], ["Ge", 0.3797, 0.1341, 0.0447], ["Si", 0.1214, 0.8631, 0.0541], ["Ge", 0.387, 0.624, 0.0397], ["Si", 0.6265, 0.3702, 0.0462], ["Ge", 0.8869, 0.1249, 0.0389], ["Si", 0.6177, 0.8767, 0.0447], ["Ge", 0.8747, 0.6328, 0.0382], ["Si", 0.993, 0.2781, 0.9973], ["Ge", 0.2789, 0.9596, 0.0156], ["Si", 0.0237, 0.7534, 1.0], ["Ge", 0.2157, 0.5314, 0.9999], ["Si", 0.5239, 0.2352, 0.9997], ["Ge", 0.728, 0.0144, 0.998], ["Si", 0.4907, 0.773, 0.9947], ["Ge", 0.7648, 0.4726, 0.9958], ["O", 0.0435, 0.4524, 0.5097], ["O", 0.2838, 0.8862, 0.6762], ["Zr", 0.0006, 0.5428, 0.6201], ["Sc", 0.4272, 0.8427, 0.8208], ["O", 0.9175, 0.7107, 0.915], ["O", 0.989, 0.2073, 0.5612], ["O", 0.7889, 0.3333, 0.7478], ["O", 0.7624, 0.0202, 0.7002], ["Zr", 0.6215, 0.9289, 0.885], ["O", 0.7925, 0.0577, 0.7945], ["O", 0.7933, 0.8287, 0.7654], ["O", 0.1245, 0.6743, 0.6383], ["Sc", 0.9082, 0.2001, 0.774], ["O", 0.6283, 0.3528, 0.8535], ["Zr", 0.4191, 0.1308, 0.7557], ["O", 0.1156, 0.1154, 0.4687], ["O", 0.9445, 0.4668, 0.8166], ["O", 0.5216, 0.7796, 0.658], ["O", 0.6428, 0.8799, 0.5776], ["O", 0.7559, 0.5865, 0.8526], ["O", 0.4406, 0.9362, 0.8844], ["O", 0.4841, 0.2913, 0.953], ["O", 0.1813, 0.7455, 0.5084], ["O", 0.7381, 0.9499, 0.9437], ["O", 0.316, 0.6449, 0.6928], ["Zr", 0.7626, 0.4409, 0.8008], ["O", 0.3763, 0.8661, 0.9848], ["Sc", 0.3923, 0.3037, 0.6381], ["O", 0.628, 0.1387, 0.9846], ["O", 0.7844, 0.7778, 0.6516], ["O", 0.2777, 0.184, 0.6164], ["Sc", 0.8586, 0.71, 0.7105], ["O", 0.5868, 0.5168, 0.7935], ["O", 0.3462, 0.0196, 0.8065], ["O", 0.7612, 0.7815, 0.5066], ["O", 0.6153, 0.1533, 0.7549], ["O", 0.5519, 0.7928, 0.7659], ["O", 0.787, 0.8766, 0.8611], ["Sc", 0.5479, 0.0906, 0.5757], ["Sc", 0.6163, 0.6175, 0.8987], ["O", 0.4614, 0.2312, 0.8121], ["Sc", 0.1179, 0.3356, 0.553], ["O", 0.3807, 0.879, 0.4772], ["O", 0.8616, 0.8924, 0.5746], ["Sc", 0.673, 0.688, 0.7968], ["O", 0.0557, 0.3535, 0.8841], ["O", 0.499, 0.4504, 0.5062], ["O", 0.5829, 0.9873, 0.819], ["Zr", 0.5682, 0.4486, 0.5685], ["O", 0.0546, 0.2259, 0.8146], ["Sc", 0.2899, 0.564, 0.6322], ["O", 0.9696, 0.74, 0.8199], ["O", 0.1603, 0.4767, 0.5934], ["Sc", 0.9418, 0.2109, 0.8772], ["O", 0.963, 0.0252, 0.8708], ["Sc", 0.9849, 0.0287, 0.5706], ["O", 0.952, 0.3682, 0.6273], ["O", 0.0779, 0.2249, 0.9594], ["Zr", 0.6376, 0.1706, 0.6877], ["Sc", 0.1617, 0.7612, 0.6956], ["O", 0.2469, 0.2811, 0.5128], ["O", 0.3046, 0.4867, 0.7914], ["Zr", 0.7547, 0.9462, 0.6309], ["O", 0.3074, 0.7262, 0.853], ["Sc", 0.8736, 0.3749, 0.6904], ["Zr", 0.92, 0.9225, 0.8129], ["Sc", 0.4236, 0.8065, 0.7128], ["O", 0.1377, 0.0789, 0.6755], ["Sc", 0.7764, 0.7232, 0.5726], ["O", 0.9962, 0.8432, 0.7015], ["O", 0.9098, 0.052, 0.6325], ["Zr", 0.9793, 0.0269, 0.6955], ["Sc", 0.1486, 0.7485, 0.5714], ["O", 0.5199, 0.2646, 0.588], ["Sc", 0.4599, 0.4212, 0.8237], ["O", 0.1103, 0.3897, 0.7492], ["O", 0.1232, 0.6574, 0.9809], ["O", 0.9857, 0.8726, 0.9739], ["O", 0.6074, 0.6361, 0.5762], ["O", 0.4393, 0.4727, 0.6165], ["Sc", 0.9004, 0.8924, 0.9155], ["O", 0.1276, 0.5809, 0.8517], ["O", 0.4609, 0.2264, 0.6936], ["Zr", 0.1682, 0.7362, 0.806], ["O", 0.6928, 0.4758, 0.9425], ["O", 0.568, 0.0172, 0.5042], ["Sc", 0.7491, 0.9621, 0.5253], ["O", 0.2822, 0.3952, 0.8641], ["O", 0.8199, 0.2626, 0.8294], ["O", 0.6274, 0.6125, 0.4656], ["O", 0.2494, 0.4782, 0.9458], ["O", 0.5792, 0.7574, 0.856], ["O", 0.7426, 0.2856, 0.6565], ["Zr", 0.2619, 0.0074, 0.6267], ["Sc", 0.2411, 0.5137, 0.7325], ["Zr", 0.2913, 0.5658, 0.8865], ["O", 0.7866, 0.592, 0.7582], ["O", 0.1159, 0.907, 0.8163], ["O", 0.0022, 0.0391, 0.764], ["O", 0.8956, 0.3819, 0.9847], ["Sc", 0.8273, 0.2638, 0.5933], ["O", 0.9169, 0.5558, 0.6799], ["Sc", 0.4061, 0.1011, 0.8622], ["O", 0.7374, 0.4017, 0.5689], ["Zr", 0.1201, 0.4032, 0.8173], ["O", 0.3212, 0.7077, 0.5891], ["O", 0.5949, 0.1265, 0.8853], ["Zr", 0.6508, 0.2914, 0.9148], ["Zr", 0.4901, 0.782, 0.5975], ["O", 0.8092, 0.2293, 0.9209], ["O", 0.7394, 0.1033, 0.5678], ["O", 0.9695, 0.2219, 0.7084], ["O", 0.4135, 0.9625, 0.5916], ["Sc", 0.6546, 0.1722, 0.8214], ["O", 0.1222, 0.651, 0.7485], ["O", 0.2397, 0.152, 0.875], ["Zr", 0.9382, 0.6137, 0.8624], ["O", 0.5565, 0.7272, 0.9508], ["O", 0.8585, 0.3773, 0.462], ["O", 0.9298, 0.9948, 0.5012], ["Sc", 0.1986, 0.2955, 0.9136], ["O", 0.4917, 0.984, 0.7247], ["Zr", 0.6606, 0.9554, 0.7574], ["Sc", 0.1546, 0.257, 0.7037], ["O", 0.944, 0.6529, 0.5743], ["O", 0.2437, 0.1741, 0.7525], ["O", 0.2581, 0.3975, 0.6771], ["O", 0.308, 0.7974, 0.7686], ["O", 0.1356, 0.9304, 0.5864], ["O", 0.6041, 0.0585, 0.6383], ["Sc", 0.1671, 0.0794, 0.8084], ["O", 0.4677, 0.5345, 0.8805]]}, "definitions": "The barrier for holes is the channel's valence edge less the insulator's, and that for electrons is the insulator's conduction edge less the channel's. By our own rule, the glass's valence edge passes over one filled level for every 20 anions, which in oxides usually puts it 0.2 to 0.7 eV under the highest, and with nitrogen can put it further. Its conduction edge passes over up to as many empty levels that are spread over fewer than ten atoms.", "run_times": ["r²SCAN and HSE06 on the channel's crystal in our DFT code (8 atoms): 40 s on 16 vCPUs (AMD EPYC).", "melt, quench and vibrations of the glass with PET-MAD, 6 runs (108 atoms): 1,836 to 2,384 s each on 4 vCPUs (AMD EPYC).", "r²SCAN relaxation of the glass in our DFT code, 6 runs (108 atoms): 117 to 609 s each on 16 vCPUs (AMD EPYC, Intel Xeon).", "levels of the glass in our DFT code, once with HSE06 and twice with dielectric-dependent PBE0, 6 runs (108 atoms): 247 to 283 s each on 16 vCPUs (AMD EPYC).", "melt and quench of the insulator on the channel with PET-MAD, 10 runs (220 atoms): 506 to 2,006 s each on 16 vCPUs (AMD EPYC, Intel Xeon).", "r²SCAN relaxation of the stack in our DFT code, 10 runs (220 atoms): 151 to 475 s each on 16 vCPUs (AMD EPYC, Intel Xeon)."]}